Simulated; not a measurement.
{"formula": "TiRhGe", "space_group": "Ima2", "property": "plasma frequency and Fermi velocity", "method": {"name": "r²SCAN", "program": "The DFT code and BoltzTraP2 26.3.1", "known_error": "In our tests on 28 metals, its plasma frequencies missed the measured ones by 13% in the median and were mostly too high, most of all in the magnets Fe and FeSn, at 1.7 and 2.6 times the measured."}, "notes": ["BoltzTraP2 interpolated the bands from 331 irreducible k-points. The sums over the Fermi surface are at 300 K, without spin–orbit coupling. The plasma frequency is Drude's, unscreened. All electrons are taken to have one mean free path λ, which isn't calculated. Correlations that make electrons heavier are left out.", "These are the figures of the magnetic order that is given, and can change much with that order.", "The remaining notes are on the crystal's structure and ground state.", "r²SCAN can give a metal moments that are too large, or that the real one lacks, and can choose the wrong order."], "values": {"plasma_frequency_eV": 1.6, "rms_fermi_velocity_1e5_m_per_s": 1.5, "resistivity_times_mean_free_path_1e-16_ohm_m2": 31.7, "lowest_plasma_frequency_eV": 1.16, "highest_plasma_frequency_eV": 2.12, "resistivity_times_mean_free_path_along_best_axis_1e-16_ohm_m2": 19.2, "resistivity_times_mean_free_path_along_worst_axis_1e-16_ohm_m2": 51.9, "spin_polarisation_of_current_percent": 17}, "structure": {"cell": {"a": 7.247, "b": 11.31, "c": 6.563}, "sites": [["Ti", "4b", 0.25, 0.0007, 0], ["Ti", "4b", 0.25, 0.225, 0.3478], ["Ti", "4b", 0.25, 0.6953, 0.8776], ["Rh", "4a", 0, 0, 0.3235], ["Rh", "8c", 0.045, 0.6246, 0.2056], ["Ge", "4b", 0.25, 0.0389, 0.5834], ["Ge", "8c", 0.0048, 0.6677, 0.5766]], "relaxed_in": "r²SCAN", "starting_structure": "a calculated one from the Materials Project"}, "ground_state": {"method": "r²SCAN", "program": "dft", "energy_above_hull_meV_per_atom": 0, "magnetic_order": "ferromagnetic"}, "notes_on_the_results": {"notes": ["The plasma frequency is 2.12 eV along a, 1.35 along c and 1.16 along b, with a root mean square of 1.60.", "The resistivity times λ is 19.2 × 10⁻¹⁶ Ω m² along a, 42.7 along c and 51.9 along b, with a harmonic mean of 31.7.", "The mean plasma frequency is 1.22 eV for the majority spin and 1.03 eV for the minority spin, which add in squares. In these sums the two spins have 0.33 and 0.32 states per eV and atom, with root-mean-square velocities of 1.61 and 1.39 × 10⁵ m/s. With one relaxation time, the current's spin polarisation is 17%, in favour of the majority spin."]}, "run_times": {"this_property": ["r²SCAN single point with band energies, 5 runs (18 atoms, 384 k-points, spin-polarised): from 79 s (bands at 54 k-points) to 2.8 min (bands at 331 k-points) on 16 vCPUs (AMD EPYC), summing to 11 min.", "BoltzTraP2, band interpolation and Boltzmann transport, 3 runs (18 atoms, 17 bands): from 9 s (54 irreducible k-points) to 11 s (331 irreducible k-points) on 4 vCPUs (Intel Xeon), summing to 29 s.", "Together these used 2.9 vCPU-hours."]}}